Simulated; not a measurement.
{"step": "Co(acac)2* → Co(CH3C(O)CHC(CH2)O)(acac)* + H*", "covered_by": "CH3*, 8 in the cell, or 5.1 a nm²", "abbreviations": {"acac": "acetylacetonate, C5H7O2"}, "face": "CoSi(100)", "about": "Part of a network of reactions for the thermal atomic layer deposition of CoSi on itself. The slab was cut from the crystal at rev-vdW-DF2's lattice (a = 4.419 Å), and is 7.5 Å thick, with its lowest 50% of atoms held and Co and Si outermost. In rev-vdW-DF2 it had the lowest surface energy, by only 1 to 3%, of 29 endings of 6 low-index faces that aren't polar, each in its smallest cell, at chemical potentials midway between those of the film's equilibria with its two neighbouring solids. In rev-vdW-DF2's tests of this slab with Cl, CO and an adatom, a finer k-mesh than the energies' moved an energy of adsorption by up to 0.008 eV (0.5%), a wider cell (where the site was the same) by 0.005 eV (0.3%), and more held layers by 0.01 eV (0.7%), where the percentages are of those energies' mean size. The clean slab has no moment in rev-vdW-DF2, but r²SCAN+rVV10 has a magnetic state that is 20 meV an atom lower, which isn't used.", "method": "Plane-wave PAW DFT in our DFT code. rev-vdW-DF2 made the structures and vibrations, from starts that learned potentials proposed, and r²SCAN+rVV10, optB88-vdW and RPBE are single points on those structures. optB88-vdW is close kin to rev-vdW-DF2, so their agreement shows little. RPBE has no dispersion, so it binds large fragments too weakly, to the slab and to each other. A star marks what is adsorbed. Energies are electronic, with no zero-point energy unless they say so. PET-MAD ran with D3 dispersion. The slab is Co64Si64, with its lowest 64 atoms held, in a cell of 1.56 nm² by 27.5 Å, with a dipole correction. Its k-mesh is 2×2 shifted for structures and 2×2 shifted for energies, which are extrapolated from a Gaussian smearing of 0.2 eV. Each energy had a search for lower electronic states. rev-vdW-DF2's also tested for a magnet, and the other methods have spin only where it found one. In a bond or a structure the slab's atoms are marked (s) and the layer's (l), and z is from the slab's highest atom under the layer alone. Atoms count as bonded within 1.22 times the sum of their covalent radii plus 0.1 Å, and hollows of different stacking aren't told apart. Wavenumbers are with the slab held still, so by the reduced mass the stretch of a bond to one of its atoms is too low, by up to about half where that atom is much the lighter. The layer is held still too, so the stretch of a heavy atom's bond to one of its light atoms can be several times too low. The layer's copies are spectators, and whatever the equation names is added to them. Every structure has that same count, which stay whole on the slab but are arranged anew, and its energy is taken against the layer alone, as its own search arranged it, which needn't be the lowest way. What is added can squeeze the spectators into the rest of a small cell, which can cost more than on a wide face at this coverage. Only a metal atom that is added, bare or in a complex, may bond to spectators, and not if one of its ligands is their like. Any other bond to one counts as another species, and so as another step. Whether such a layer would form, or last at a process's temperature, isn't tested here. Each reactant and product is at its lowest found, in a cell of its own with the whole layer. But Co(acac)2* was sought by landing the free molecule, so a lower form may lie behind a barrier. A path may pass through such a form, and the values still count from the given one.", "the_layer_alone_in_rev-vdW-DF2": {"copies_by_their_bonds": {"C to 1 Co and 1 Si; H to 1 Co": 8}}, "search": "The learned potential PET-MAD began 18 scans and 40 guesses with the bonds half made, tried tops in 64 further arrangements of the spectators, and refined the lowest. DFT tried 2 of its lowest paths, and a lower one may exist. Moves between sites, of the spectators too, are taken to be faster than the step.", "known_errors": ["Against 15 barriers of small molecules on Ru, Rh, Ir and NiAl, derived from measurements (three are those of functionals that match molecular beams, one of them RPBE), the mean absolute error was 0.41 eV (46% of the mean size) in rev-vdW-DF2, 0.50 (55%) in r²SCAN+rVV10, 0.35 (39%) in optB88-vdW and 0.16 (18%) in RPBE. On average rev-vdW-DF2 put the 7 from the gas 0.56 eV (77%) too low, the 5 splittings on the surface 0.29 eV (31%) too low and the 3 recombinations 0.28 eV (22%) too high. In rev-vdW-DF2, 29 differences between them of over 0.2 eV (0.87 on average) were 58% off, and 86% had the right sign. So rev-vdW-DF2 missed our pass mark (0.2 eV and 25%, with differences under 50% off and 85% right in sign). RPBE met it. Trends between faces are barely tested. No measured case had a halogen, a precursor or a large ligand, or was on Mo or a silicide.", "In all 26 whole reactions that were checked against tabulated enthalpies (of metal halides, carbonyls and RuO₄), all four methods put the way from the gaseous precursor to the film too far uphill, by a mean 1.6 to 1.9 eV a molecule (47% to 57% of the mean size). Their spread doesn't show this error, and how it's shared among the steps is unknown.", "That check is of clean faces. Among spectators only two values were checked, water's binding among O on Ru and CO's barrier to burning among O on Rh (with 0.44 of a layer, against the measured 0.5), and the mean absolute error was 0.18 eV (20% of the mean size) in rev-vdW-DF2, 0.33 (37%) in r²SCAN+rVV10, 0.18 (21%) in optB88-vdW and 0.27 (30%) in RPBE. These are too few for a pass.", "A lower arrangement may exist. A fragment that is no step's reactant has seldom had such a start.", "Of 161 random states and tops on covered faces, a search twice as long from another seed found one lower by over 0.1 eV for 29 (18%), by 1.12 eV at most, and only a higher one for 25. It found one for 1 of the 2 that had none.", "In 14 random cases with no spin in the narrower cells, VASP's r²SCAN+rVV10 gave the saddles' heights over their two ends within 0.008 eV of this program's on average (1.0% of their mean size), and 0.04 eV at worst."], "outcome": "The top is a saddle that was converged on DFT's forces, with a negative curvature along its mode. DFT relaxations from its two sides gave the structures before and after it. Those could stop at 0.05 eV/Å, so either may be a shelf and no true minimum.", "top_above_the_reactants_eV": {"covered": {"rev-vdW-DF2": 0.95}, "clean": {"rev-vdW-DF2": 0.61, "r²SCAN+rVV10": 0.55, "optB88-vdW": 0.72, "RPBE": 0.86}}, "top_above_the_free_molecule_eV": {"covered": {"rev-vdW-DF2": 0.24, "optB88-vdW": -0.12, "RPBE": 3.36, "range": "3.48 eV, 281% of their mean size (0.36 eV without RPBE)", "signs": "differ"}, "clean": {"rev-vdW-DF2": -2.29, "optB88-vdW": -2.31, "RPBE": 0.64}}, "rise_of_the_top_from_the_clean_face_eV": {"rev-vdW-DF2": 2.52, "r²SCAN+rVV10": 2.91, "optB88-vdW": 2.19, "RPBE": 2.73, "range": "0.72 eV, 28% of their mean size (0.72 eV without RPBE)", "signs": "agree"}, "rates": {"about": "By transition-state theory, at kT/h over the highest in free energy of the top and the two sides, with no tunnelling, diffusion or count of equivalent paths. Where two fragments meet, a constant is per site, and is to be multiplied by both coverages. The adsorbate's atoms vibrate harmonically on a rigid slab, with imaginary modes and those under 50 cm⁻¹ raised to that, which understates the entropy of what is loosely bound. They leave out the layer's own vibrations and the entropy of its arrangements. The products apart have no energy here, so no rise to them is counted.", "°C": [200, 300, 400], "forward": {"rev-vdW-DF2_zero_point_change_to_the_top_eV": -0.13, "rev-vdW-DF2_prefactor_over_the_top_at_300_°C_per_s": "1.7e+10", "log10_rate_constant_per_s": {"rev-vdW-DF2": [1.5, 3.0, 4.1], "r²SCAN+rVV10": [2.4, 3.8, 4.7], "optB88-vdW": [2.2, 3.6, 4.6], "RPBE": [-20.8, -15.4, -11.6], "range": [23.2, 19.2, 16.3], "range_without_RPBE": [0.9, 0.8, 0.6]}}, "from_the_gas": {"about": "Of an ideal gas that is trapped at every collision, and then either leaves or takes this step, on 15 sites a nm². It assumes a free way to where the path begins, which may be a ready hole in the layer, so the real chance may be orders of magnitude lower.", "collisions_per_site_and_s_at_10_Pa": [5000.0, 4600.0, 4200.0], "log10_chance_per_collision_if_the_way_in_is_free": {"rev-vdW-DF2": [-9.9, -9.5, -9.2], "optB88-vdW": [-6.1, -6.4, -6.6], "RPBE": [-43.2, -37.0, -32.7], "range": [37.1, 30.6, 26.1], "range_without_RPBE": [3.8, 3.1, 2.6]}}}, "in_rev-vdW-DF2": {"apart": {"Co(acac)2*": "it lies clear of the slab"}, "along_the_path": {"before": {"eV_against_the_top_on_the_structures_mesh": -0.99, "parting_C25–H27_Å": 1.1, "bonded": "Co to 1 Co and 1 Si; O to 1 Co"}, "top": {"eV_against_the_top_on_the_structures_mesh": 0.0, "parting_C25–H27_Å": 1.53, "bonded": "Co to 1 Co and 1 Si; O to 1 Co; C to 1 Co; H to 1 Co"}, "after": {"eV_against_the_top_on_the_structures_mesh": -0.27, "parting_C25–H27_Å": 2.16, "bonded": "Co to 1 Co and 1 Si; O to 1 Co; C to 1 Co; H to 2 Co"}}, "at_the_top": {"bonds_to_the_slab_Å": {"Co1–Si(s)": [2.42], "Co1–Co(s)": [2.67], "O15–Co(s)": [2.04], "C25–Co(s)": [2.27], "H27–Co(s)": [1.57]}, "own_bonds_Å": {"C2–C6": 1.51, "Co1–O7": 1.94, "C6–O7": 1.27, "C6–C8": 1.41, "C8–C10": 1.38, "C10–C11": 1.49, "Co1–O15": 1.91, "C10–O15": 1.31, "C16–C20": 1.5, "Co1–O21": 1.85, "C20–O21": 1.3, "C20–C22": 1.39, "C22–C24": 1.42, "C24–C25": 1.45, "Co1–O29": 1.84, "C24–O29": 1.31}, "bader_charge_e": -0.54, "bader_charges_e": {"Co1": 0.92, "C2": 0.0, "C6": 0.77, "O7": -1.09, "C8": -0.04, "C10": 0.65, "C11": 0.02, "O15": -1.11, "C16": 0.02, "C20": 0.69, "O21": -1.07, "C22": -0.04, "C24": 0.67, "C25": -0.14, "O29": -1.08}, "work_function_eV": {"the_layer_alone": 3.96, "with_it": 3.8}, "moment_of_the_cell_μB": 0.6, "wavenumbers_cm-1": "935i 59 62 89 95 99 103 116 127 132 138 152 169 175 218 226 244 256 274 287 288 303 331 334 370 412 436 446 469 481 512 565 571 626 642 659 665 683 776 787 836 917 932 945 958 997 999 1005 1009 1010 1011 1061 1071 1163 1169 1254 1277 1339 1344 1347 1349 1361 1405 1409 1414 1418 1419 1428 1433 1466 1486 1508 1546 1687 2939 2945 2949 2977 3002 3005 3013 3040 3053 3060 3062 3106 3136", "to_the_nearest_spectators_Å": ["H3–H(l) 2.11", "H12–H(l) 2.26", "C22–H(l) 2.43"], "structure_Å": "Co1 0.00 0.00 2.18; C2 -3.43 0.86 4.34; H3 -4.28 1.46 3.97; H4 -3.23 1.17 5.37; H5 -3.71 -0.20 4.32; C6 -2.20 1.09 3.49; O7 -1.86 0.17 2.67; C8 -1.46 2.27 3.71; H9 -1.80 2.95 4.49; C10 -0.32 2.61 3.00; C11 0.48 3.82 3.38; H12 0.87 4.31 2.48; H13 1.35 3.49 3.97; H14 -0.10 4.53 3.98; O15 0.19 1.90 2.03; C16 0.21 -3.44 4.45; H17 -0.40 -3.00 5.26; H18 1.04 -4.00 4.89; H19 -0.44 -4.13 3.89; C20 0.69 -2.33 3.55; O21 -0.25 -1.66 2.95; C22 2.04 -2.10 3.36; H23 2.76 -2.79 3.81; C24 2.54 -1.04 2.57; C25 3.89 -1.04 2.03; H26 4.32 -0.04 1.92; H27 4.42 -1.77 0.79; H28 4.57 -1.71 2.57; O29 1.83 0.04 2.35; Si(s) 0.85 -0.58 -0.01; Co(s) -0.15 1.59 0.04; Co(s) 3.10 -1.54 -0.04; H(l) -4.91 1.82 2.00; H(l) 2.96 4.27 1.62; H(l) 2.53 -4.12 2.08"}}, "notes": ["Each method takes the free molecule at its own lowest spin, with 1 unpaired electron in rev-vdW-DF2, but 3 in r²SCAN+rVV10. On the surface they all began from rev-vdW-DF2's spin, so one that favours another may bind it too weakly, by up to several tenths of an eV.", "Co(acac)2* is bound differently on the clean face (Co to 1 Co and 1 Si; O to 1 Co; C to 1 Co), so the two faces' values are of unlike states.", "In RPBE the reactant lies above the free molecule at this structure, so barriers and rates from that state mean little there."], "doubts": ["The barrier to getting through the layer from the gas has no estimate here, and may be what limits this step.", "Some of these results are doubtful; see the notes after them."], "notes_on_the_results": {"doubts": ["Co(acac)2* has a moment, but r²SCAN+rVV10 would make the whole slab a magnet. So that method ran without spin, and its energy includes rev-vdW-DF2's change with spin, of -0.31 eV.", "The top has a moment, but r²SCAN+rVV10 would make the whole slab a magnet. So that method ran without spin, and its energy includes rev-vdW-DF2's change with spin, of -0.01 eV."]}, "run_times": ["a search for a fragment's layers with the learned potential PET-MAD (224 atoms): 8,632 s on 16 vCPUs (AMD EPYC).", "anneals by molecular dynamics, and relaxations with a learned potential, and not DFT (160 atoms): 104 s on one shared H100.", "relaxations with a learned potential, and not DFT (160 atoms): 1 s on one shared H100.", "rev-vdW-DF2 relaxation of a slab in our DFT code, 4 runs (160 atoms): 235 to 593 s each on 16 vCPUs (Intel Xeon).", "rev-vdW-DF2 single point on a slab in our DFT code, with a search for lower electronic states, 5 runs (160 to 189 atoms): 56 to 5,183 s each on 16 vCPUs (AMD EPYC, Intel Xeon).", "a search for a fragment's poses with the learned potential PET-MAD (157 atoms): 4,146 s on 16 vCPUs (AMD EPYC).", "a search for a step's saddles with the learned potential PET-MAD, 2 runs (157 to 189 atoms): 2,597 to 3,398 s each on 16 vCPUs (AMD EPYC, Intel Xeon).", "a search for a fragment's poses among spectators with the learned potential PET-MAD (189 atoms): 2,910 s on 16 vCPUs (AMD EPYC).", "rev-vdW-DF2 search for a saddle and its ends in our DFT code, with the learned potential PET-MAD choosing the steps (189 atoms): 10,449 s on 16 vCPUs (Intel Xeon).", "r²SCAN+rVV10 single point on a slab in our DFT code, with a search for lower electronic states, 2 runs (160 to 189 atoms): 416 to 657 s each on 16 vCPUs (Intel Xeon).", "optB88-vdW single point on a slab in our DFT code, with a search for lower electronic states, 2 runs (160 to 189 atoms): 58 to 1,474 s each on 16 vCPUs (AMD EPYC, Intel Xeon).", "RPBE single point on a slab in our DFT code, with a search for lower electronic states, 2 runs (160 to 189 atoms): 51 to 904 s each on 16 vCPUs (AMD EPYC, Intel Xeon).", "rev-vdW-DF2 force constants of an adsorbate by finite differences in our DFT code, 5 runs (189 atoms): 1,410 to 6,822 s each on 16 vCPUs (AMD EPYC, Intel Xeon)."]}